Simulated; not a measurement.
{"formula": "Ba4GaBr3", "space_group": "P2/c", "property": "plasma frequency and Fermi velocity", "method": {"name": "r²SCAN+rVV10", "program": "The DFT code and BoltzTraP2 26.3.1", "known_error": "In our tests on 28 metals, its plasma frequencies missed the measured ones by 13% in the median and were mostly too high, most of all in the magnets Fe and FeSn, at 1.7 and 2.6 times the measured."}, "notes": ["BoltzTraP2 interpolated the bands from 768 irreducible k-points. The sums over the Fermi surface are at 300 K, without spin–orbit coupling. The plasma frequency is Drude's, unscreened. All electrons are taken to have one mean free path λ, which isn't calculated. Correlations that make electrons heavier are left out.", "These are the figures of the magnetic order that is given, and can change much with that order.", "The remaining notes are on the crystal's structure and ground state.", "Without a U, r²SCAN+rVV10 can turn an insulating oxide or halide with moments into a metal."], "caution": "The crystal's structure or ground state is in some doubt; see the notes after the results.", "values": {"plasma_frequency_eV": 1.34, "rms_fermi_velocity_1e5_m_per_s": 2.29, "resistivity_times_mean_free_path_1e-16_ohm_m2": 72.1, "lowest_plasma_frequency_eV": 1.27, "highest_plasma_frequency_eV": 1.42, "resistivity_times_mean_free_path_along_best_axis_1e-16_ohm_m2": 67.1, "resistivity_times_mean_free_path_along_worst_axis_1e-16_ohm_m2": 76.0, "spin_polarisation_of_current_percent": 16}, "structure": {"cell": {"a": 8.156, "b": 9.542, "c": 8.297, "beta": 109.01}, "sites": [["Ba", "4g", 0.2425, 0.1157, 0.004], ["Ba", "4g", 0.2375, 0.3681, 0.4858], ["Ga", "2e", 0, 0.1324, 0.25], ["Br", "2e", 0, 0.6253, 0.25], ["Br", "2f", 0.5, 0.3864, 0.25], ["Br", "2f", 0.5, 0.8577, 0.25]], "relaxed_in": "r²SCAN+rVV10", "starting_structure": "a calculated one from the Alexandria database"}, "ground_state": {"method": "r²SCAN+rVV10", "program": "dft", "energy_above_hull_meV_per_atom": 26, "magnetic_order": "ferromagnetic", "kind_of_order_is_decided_in_this_method": false}, "notes_on_the_results": {"notes": ["The plasma frequency is 1.42 eV at 3° from [101], 1.32 along b and 1.27 at 2° from [10−1], with a root mean square of 1.34.", "The resistivity times λ is 67.1 × 10⁻¹⁶ Ω m² at 6° from [101], 73.7 at 5° from [10−1] and 76.0 along b, with a harmonic mean of 72.1.", "The mean plasma frequency is 1.02 eV for the majority spin and 0.87 eV for the minority spin, which add in squares. In these sums the two spins have 0.13 and 0.37 states per eV and atom, with root-mean-square velocities of 3.49 and 1.71 × 10⁵ m/s. With one relaxation time, the current's spin polarisation is 16%, in favour of the majority spin.", "The remaining notes are on the crystal's structure and ground state.", "The magnetic order is undecided, since the lowest states are too close to rank with confidence. DFT often gives a metal weak moments that the real one lacks, so this one's may not be real."]}, "run_times": {"this_property": ["r²SCAN+rVV10 single point with band energies, 7 runs (16 atoms, 144 k-points, spin-polarised): from 68 s (bands at 46 k-points) to 3.7 min (bands at 768 k-points) on 16 vCPUs, summing to 13 min.", "BoltzTraP2, band interpolation and Boltzmann transport, 4 runs (16 atoms, 17 bands): from 3 s (46 irreducible k-points) to 9 s (768 irreducible k-points) on 4 vCPUs (Intel Xeon), summing to 20 s.", "Together these used 3.5 vCPU-hours."]}}